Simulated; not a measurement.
{"formula": "CdSnAs2", "space_group": "I-42d", "property": "quasiparticle band gap", "method": {"name": "G₀W₀ from HSE06, without phonons or spin–orbit coupling", "program": "dft", "known_error": "We have no test from so narrow a gap in HSE06, and in our tests on six crystals whose gaps in r²SCAN are too narrow to start from, G₀W₀ from HSE06 without spin–orbit coupling was 0.1 to 0.5 eV wider than the measured gap."}, "notes": ["Spin–orbit coupling on Sn can narrow the gap by tenths of an eV or more where its p or d states form a band edge, above all a degenerate one.", "The DFT code gives the quasiparticle levels, and our own scripts extrapolate them in plane waves and k-points and interpolate them onto a denser mesh of k-points."], "caution": "Some of these results are doubtful; see the notes after them.", "values": {"band_gap_eV": 0.31, "gap_type": "direct", "valence_top_at": "Γ", "conduction_bottom_at": "Γ", "least_direct_gap_eV": 0.31, "numerical_error_eV": 0.06, "quasiparticle_weight_at_valence_top": 0.74, "quasiparticle_weight_at_conduction_bottom": 0.76, "gap_between_the_same_states_in_HSE06_eV": 0.28, "gap_between_the_same_states_with_bare_exchange_eV": 4.5, "band_gap_with_spin_orbit_eV": null}, "measured": ["The measured band gap is 0.26 eV, at an unstated temperature, from conductivity and the Hall effect, on a polycrystal, taken here to be of the form with space group I-42d (Matyáš and Höschl, Czechoslovak Journal of Physics, 1962).", "A measured gap includes the effects of vibrations and of spin–orbit coupling, which usually narrow it, and an optical one is lower again by the exciton's binding. Where the gap is indirect, a value that isn't said to be direct or indirect may be the lowest direct gap.", "Measured: band gap 0.26 eV (chalcopyrite).", "Measured: band gap 0.26 eV (chalcopyrite, 0 K).", "Measured: band gap 0.26 eV (chalcopyrite, 298 K)."], "structure": {"cell": {"a": 6.115, "c": 11.967}, "sites": [["Cd", "4a", 0, 0, 0], ["Sn", "4b", 0, 0, 0.5], ["As", "8d", 0.2541, 0.25, 0.125]], "relaxed_in": "r²SCAN+rVV10", "starting_structure": "a calculated one from the Materials Project"}, "ground_state": {"method": "r²SCAN+rVV10", "program": "dft", "energy_above_hull_meV_per_atom": 0, "band_gap_eV": 0.0, "band_gap_with_spin_orbit_eV": 0.0, "magnetic_order": "none"}, "notes_on_the_results": {"notes": ["On 75 k-points, with the screening and the empty bands cut off at 100 eV, G₀W₀'s gap is an unconverged 0.35 eV. Extrapolating the mesh, from 32 and 75 points, changes that by +0.03 eV. Extrapolating the basis, by runs with harder PAW files and cutoffs of up to 260 eV on a coarser mesh, and by a remainder that is fitted to higher cutoffs in small cells, changes it by −0.08 eV. The numerical error is about ±0.06 eV, mostly from the basis.", "A gap as narrow as HSE06's screens too strongly, and one step of GW from it is unreliable.", "The gap with spin–orbit coupling isn't given. The coupling's effect is taken from r²SCAN's band edges, and without a hybrid the crystal has hardly any gap.", "The remaining notes are on the crystal's structure and ground state.", "The ground state's bands, in r²SCAN+rVV10, touch or overlap only slightly, and that functional can close a real gap."]}, "run_times": {"this_property": ["G₀W₀@HSE06 quasiparticle energies with their ground state, 4 runs (8 atoms): from 7.5 min (32 k-points, 572 bands, 100 eV screening cutoff) to 57 min (16 k-points, 1,149 bands, 165 eV screening cutoff) on 16 vCPUs, summing to 1.7 h.", "G₀W₀@HSE06 quasiparticle energies with their ground state (8 atoms, 16 k-points, 572 bands, 100 eV screening cutoff): 22 min on 4 vCPUs (AMD EPYC).", "G₀W₀@HSE06 quasiparticle energies with their ground state (8 atoms, 16 k-points, 2,202 bands, 260 eV screening cutoff): 35 min on 60 vCPUs (Intel Xeon).", "G₀W₀@HSE06 quasiparticle energies with their ground state, stopped by an error (8 atoms, 4 k-points, 100 eV screening cutoff): 90 s on 4 vCPUs (AMD EPYC).", "r²SCAN+rVV10 single point with band energies (8 atoms, 200 k-points, bands at 11 k-points): 22 s on 4 vCPUs (AMD EPYC).", "r²SCAN single point, 2 runs (8 atoms): 5 s (75 k-points) and 22 s (432 k-points) on 4 vCPUs.", "r²SCAN single point with band energies, 2 runs (8 atoms, 200 k-points): 9 s (bands at 112 k-points) and 19 s (bands at 301 k-points) on 16 vCPUs (AMD EPYC).", "r²SCAN single point with band energies, 2 runs (8 atoms, 200 k-points): 15 s (bands at 3 k-points) and 15 s (bands at 15 k-points) on 4 vCPUs.", "Together these used 64 vCPU-hours."]}}